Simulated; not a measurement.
{"formula": "CaMn2Bi2", "space_group": "P-3m1", "property": "lattice thermal conductivity", "of": {"temperature_K": 300}, "method": {"name": "the phonons' Boltzmann equation with three-phonon, four-phonon and isotope scattering but none by spins, and wave-like tunnelling between branches, on forces from r²SCAN+rVV10", "program": "The DFT code, phono3py 4.13 and FourPhonon 1.3, with our own scripts for the force constants", "known_error": "In our test of r²SCAN near 300 K on 44 crystals that are bonded in three dimensions, it lay typically 13% above single crystals' measured values and 50% above polycrystals', and one in ten was off by a factor of 2. None of those was a metal or a magnet, or held hydrogen."}, "notes": ["The crystal is taken as perfectly ordered, and any mixing of its elements on one kind of site, as in a solid solution, would usually lower the conductivity, and greatly if their masses differ widely.", "The conductivity is a mean over directions, for the perfect lattice as it is at 0 K, whether or not that survives to this temperature.", "The force constants were fitted to the forces in 114 randomly displaced supercells, with Born charges found by perturbation theory with PBEsol+U, on the crystal as relaxed in that, with a U of 3.9 eV on Mn.", "The forces are those of the antiferromagnetic state that was calculated, at 0 K. Heat that the spins carry is left out, and so is their scattering of phonons. That scattering would lower the lattice's part, above all where the spins are disordered. In our test at 300 K, MnF₂, MnO and MnTe, and NiO and Fe₂O₃ with a U, came out at 0.7 to 1.4 times their measured conductivities, but Cr₂O₃ at 3.4 times.", "The strongest bonds set the cubic forces' share, which says little of a loosely held atom.", "The carriers' medians are weighted by the heat that each mode carries, and that of the free path needn't be the product of the other two. These medians follow whichever modes still carry the heat, so more scattering can raise them.", "Branches are counted from the lowest at each wavevector.", "The phonons' mesh has 2,601 wavevectors, and a listed mode's share of the heat is that of all its equivalent wavevectors together. The modes nearest Γ also stand for the longer waves that the mesh misses, so their shares, and those of the lowest frequencies, depend on the mesh. The four-phonon rates are sampled at random, so the lifetime and share of a mode that is scattered mostly that way can be far off.", "Tunnelling between branches is in the conductivity, and is left out of the shares of the heat and of the medians.", "The grains' walls are taken to scatter every phonon.", "The heat capacity and the diffusivity too are the vibrations' alone.", "Wavevectors q are in the reciprocal axes of the conventional cell.", "The vibrations are calculated without spin–orbit coupling, which can shift them with such heavy atoms.", "The remaining notes are on the crystal's structure and ground state.", "The ground state's two gaps alone don't show whether spin–orbit coupling has inverted the bands.", "Without spin–orbit coupling, the gap in r²SCAN+rVV10 of a compound of Pb, Bi or Po can be far wider than the real one, as it is in PbTe and Bi₂Te₃.", "With spin–orbit coupling a gap in r²SCAN+rVV10 is usually too narrow, unless the bands are inverted, so it needn't be nearer the real one than the gap without.", "r²SCAN+rVV10 can choose the wrong magnetic order, or give one to a crystal that really has none."], "structure": {"cell": {"a": 4.596, "c": 7.561}, "sites": [["Ca", "1a", 0, 0, 0], ["Mn", "2d", "1/3", "2/3", 0.3834], ["Bi", "2d", "1/3", "2/3", 0.7519]], "relaxed_in": "r²SCAN+rVV10", "starting_structure": "a calculated one from the Materials Project"}, "values": {"conductivity_W_per_m_K": 4.6, "conductivity_by_axis_W_per_m_K": {"a": 4.7, "b": 4.7, "c": 4.5}, "isotopically_pure_conductivity_W_per_m_K": 4.6, "conductivity_in_100_nm_grains_W_per_m_K": 3.1, "frequency_below_which_heat_is_carried_in_100_nm_grains_cm-1": {"50%": 46, "90%": 77}, "percent_of_heat_by_the_lowest_three_branches_in_100_nm_grains": 70, "lattice_thermal_diffusivity_mm2_per_s": 3.2, "isochoric_heat_capacity_MJ_per_m3_K": 1.45, "heat_carriers": {"median_free_path_nm": 33, "median_speed_km_per_s": 1.4, "median_lifetime_ps": 23, "percent_of_heat_capacity_that_carries_half_the_heat": 3.7}, "frequency_below_which_heat_is_carried_cm-1": {"50%": 41, "90%": 69}, "percent_of_heat_by_frequency_cm-1": {"0 to 10": 3, "10 to 20": 14, "20 to 30": 10, "30 to 40": 19, "40 to 50": 22, "50 to 60": 16, "60 to 70": 5, "70 to 80": 4, "80 to 90": 2, "over 90": 4}, "percent_of_heat_by_branch": {"1": 27, "2": 24, "3": 25, "4": 8, "5": 11, "6": 1, "7 to 15": 3}, "modes_that_carry_the_most_heat": [{"branch": 3, "at": "q = (1/17, 0, 0)", "equivalent_wavevectors": 6, "frequency_cm-1": 16, "speed_km_per_s": 3.4, "lifetime_ps": 100, "percent_of_heat": 3.1}, {"branch": 1, "at": "q = (0, 1/17, 1/9)", "equivalent_wavevectors": 6, "frequency_cm-1": 13, "speed_km_per_s": 1.9, "lifetime_ps": 200, "percent_of_heat": 1.7}, {"branch": 1, "at": "q = (1/17, 0, 0)", "equivalent_wavevectors": 6, "frequency_cm-1": 9, "speed_km_per_s": 1.9, "lifetime_ps": 170, "percent_of_heat": 1.7}, {"branch": 2, "at": "q = (1/17, 0, 1/9)", "equivalent_wavevectors": 6, "frequency_cm-1": 12, "speed_km_per_s": 1.8, "lifetime_ps": 180, "percent_of_heat": 1.5}, {"branch": 3, "at": "q = (0, 0, 1/9)", "equivalent_wavevectors": 2, "frequency_cm-1": 16, "speed_km_per_s": 3.2, "lifetime_ps": 130, "percent_of_heat": 1.3}, {"branch": 3, "at": "q = (2/17, 1/17, 0)", "equivalent_wavevectors": 12, "frequency_cm-1": 41, "speed_km_per_s": 2.7, "lifetime_ps": 42, "percent_of_heat": 1.1}, {"branch": 1, "at": "q = (1/17, 0, 1/9)", "equivalent_wavevectors": 6, "frequency_cm-1": 11, "speed_km_per_s": 1.5, "lifetime_ps": 200, "percent_of_heat": 1.1}, {"branch": 2, "at": "q = (1/17, 0, 0)", "equivalent_wavevectors": 6, "frequency_cm-1": 9, "speed_km_per_s": 2.0, "lifetime_ps": 95, "percent_of_heat": 1.0}], "heat_capacity_weighted_anharmonic_linewidth_percent_of_frequency": 1.1, "cubic_forces_at_classical_thermal_displacements_percent_of_harmonic": 24, "four_phonon_percent_of_heat_carrying_phonons_scattering": 19, "tunnelling_percent_of_conductivity": 1}, "ground_state": {"method": "r²SCAN+rVV10", "program": "dft", "energy_above_hull_meV_per_atom": 8, "magnetic_order": "antiferromagnetic"}, "notes_on_the_results": {"notes": ["The conductivity would be 29% higher without four-phonon scattering, and 3% lower in the relaxation-time approximation.", "Our own correction for the longest sound waves, which phono3py's mesh samples poorly, gives 6% of the conductivity.", "By the fitted force constants, the lowest optical mode at Γ is 53 cm⁻¹, moving the atoms mostly perpendicular to c, with 80% of its kinetic energy on Bi and 20% on Mn; and the lowest mode of the waves that double the cell, at L, is 34 cm⁻¹, moving the atoms mostly perpendicular to c, with 75% of its kinetic energy on Bi and 20% on Mn. Under 40 cm⁻¹ the fit can be off by tens of cm⁻¹, and can hide a weak instability. A mode can be low because its atoms are heavy, so these shares needn't show which atom is held most loosely.", "A separate calculation of its harmonic spectrum, by frozen waves, found no imaginary mode at its own wavevectors."]}, "run_times": {"this_property": ["Drawing of randomly displaced supercells: 1 s on 4 vCPUs (AMD EPYC).", "r²SCAN+rVV10 single point, 118 runs (spin-polarised): from 13 s (20 atoms, 3×3×3 k-mesh) to 2.5 min (25 atoms, 48 k-points) on 16 vCPUs, summing to 85 min.", "PBEsol+U single point, 5 runs (5 atoms, spin-polarised): from 6 s (75 k-points) to 25 s (384 k-points) on 4 vCPUs (Intel Xeon), summing to 69 s.", "PBEsol+U relaxation (5 atoms, 196 k-points, spin-polarised, 5 steps): 29 s on 4 vCPUs (Intel Xeon).", "PBEsol+U search for the lowest filling of the orbitals (5 atoms, 36 k-points, spin-polarised, light settings): 9 s on 4 vCPUs (Intel Xeon).", "PBEsol+U single point with band energies, 3 runs (5 atoms, 320 k-points, spin-polarised): from 16 s (bands at 6 k-points) to 34 s (bands at 117 k-points) on 4 vCPUs (Intel Xeon), summing to 67 s.", "PBEsol+U DFPT permittivity and Born charges with their ground state (5 atoms, 320 k-points, 1,014-point k-mesh for the density and further k-points of its own for the field's response, spin-polarised): 71 s on 16 vCPUs (Intel Xeon).", "phono3py and FourPhonon, phonon Boltzmann transport with three-phonon scattering and randomly sampled four-phonon processes, after a fit of force constants to given forces (5 atoms, 2,601 three-phonon q-points): 3.1 min on 16 vCPUs (Intel Xeon).", "Together these used 24 vCPU-hours."]}}